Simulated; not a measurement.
{"formula": "Li4Hg3Bi", "space_group": "I4/mmm", "property": "relaxed structure and formation energy", "method": {"name": "r²SCAN", "program": "our DFT code", "known_error": "On alloys and other crystals with few anions or none in our tests, it missed measured formation enthalpies by 0.05 eV per atom and volumes by 1.5% on average. Its competing phases and elements may have used any of our builds. Put on one zero, their energies agreed within 0.13 meV per atom in nine of ten, but about one magnetic run in fifty ended in another state."}, "notes": ["A learned potential took the relaxation's first steps, and DFT finished it. No distortion of lower symmetry was looked for, except any that an order of spins or orbitals brings, so the crystal may be unstable against one.", "The values with spin–orbit coupling rest on a further run, with no atom moved. All the others leave it out. In our tests on six compounds, our DFT code and VASP differed by 0.01 eV per atom on average in the coupling's effect on the formation energy.", "The hull is built from a list of measured and predicted phases of these elements, in the same method. Most of those were relaxed by a learned potential and then loosely by DFT, which in a few left the potential's cell as it was.", "Without spin–orbit coupling, which lowers free atoms of Tl, Pb, Bi and Po, the cohesive energy is too high.", "The states at the Fermi level are averaged over about 0.1 eV.", "A label such as Hg1 counts that element's sites, in the structure's order.", "The formation energy is relative to bcc Li, solid Hg and rhombohedral Bi.", "Our list of phases has no other structure of this formula, so none was compared."], "structure": {"cell": {"a": 4.932, "c": 13.004}, "sites": [["Li", "8g", 0, 0.5, 0.1252], ["Hg", "2a", 0, 0, 0], ["Hg", "4e", 0, 0, 0.2477], ["Bi", "2b", 0, 0, 0.5]], "relaxed_in": "r²SCAN", "before_relaxation": {"source": "a calculated one from the Alexandria database", "space_group": "I4/mmm", "cell": {"a": 4.97, "c": 13.093}, "sites": [["Li", "8g", 0, 0.5, 0.1246], ["Hg", "2a", 0, 0, 0], ["Hg", "4e", 0, 0, 0.2479], ["Bi", "2b", 0, 0, 0.5]]}}, "values": {"formation_energy_eV_per_atom": -0.397, "energy_above_hull_meV_per_atom": 25, "cohesive_energy_eV_per_atom": 1.64, "band_gap_eV": 0.0, "states_at_fermi_level_per_eV_per_atom": 0.28, "unenhanced_sommerfeld_coefficient_mJ_per_K2_per_mol_of_atoms": 0.67, "density_g_per_cm3": 8.8, "volume_Å3_per_atom": 19.77, "magnetic_order": "none", "formation_energy_with_spin_orbit_eV_per_atom": -0.416, "band_gap_with_spin_orbit_eV": 0.0, "states_at_fermi_level_with_spin_orbit_per_eV_per_atom": 0.32, "dimensions_of_bonding": 3, "is_polar": false, "nearest_neighbours_Å": {"Li–Hg": 2.94, "Li–Bi": 2.95}, "neighbours": {"Li": "6 Hg (2 at 2.94, 2 at 2.95 and 2 at 2.97 Å), 2 Bi at 2.95 Å and 2 Li at 3.25 and 3.26 Å", "Hg1": "8 Li at 2.95 Å, 2 Hg at 3.22 Å and 4 Bi at 3.49 Å", "Hg2": "8 Li (4 at 2.94 and 4 at 2.97 Å), 1 Hg at 3.22 Å and 1 Bi at 3.28 Å", "Bi": "8 Li at 2.95 Å and 6 Hg (2 at 3.28 and 4 at 3.49 Å)"}, "lowest_mixture_of_other_formulas": [{"formula": "Li3Bi", "space_group": "P6_3/mmc", "share_of_atoms": 0.5, "formation_energy_eV_per_atom": -0.631, "structure_is_from": "the Materials Project"}, {"formula": "LiHg2", "space_group": "I4/mmm", "share_of_atoms": 0.338, "formation_energy_eV_per_atom": -0.28, "structure_is_from": "OQMD"}, {"formula": "LiHg12", "space_group": "Im-3", "share_of_atoms": 0.163, "formation_energy_eV_per_atom": -0.068, "structure_is_from": "Alexandria"}], "energy_above_that_mixture_meV_per_atom": 25}, "notes_on_the_results": {"notes": ["The relaxed crystal is itself among the listed phases, one from Alexandria.", "No lower state came from starting with parallel spins."]}, "run_times": {"relaxation_and_ground_state": ["The learned potential PET-MAD, first guess at the structure, which DFT may not use (8 atoms): 16 s on 4 vCPUs (AMD EPYC).", "Our DFT code, r²SCAN single point, 5 runs (8 atoms): from 7 s (200 k-points, light settings) to 14 s (576 k-points) on 4 vCPUs (Intel Xeon), summing to 55 s.", "Our DFT code, r²SCAN relaxation (8 atoms, 243 k-points, 8 steps): 23 s on 4 vCPUs (Intel Xeon).", "Our DFT code, r²SCAN single point with band energies (8 atoms, 256 k-points, bands at 153 k-points): 24 s on 4 vCPUs (Intel Xeon).", "Our DFT code, r²SCAN single point with density of states (8 atoms, 147 k-points, 1,176-point k-mesh for the density of states): 19 s on 4 vCPUs (Intel Xeon).", "Our DFT code, r²SCAN+SOC single point with density of states (8 atoms, 147 k-points, 1,176-point k-mesh for the density of states): 25 s on 16 vCPUs (Intel Xeon).", "Together these used 16 vCPU-minutes."]}}